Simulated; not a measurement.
{"formula": "RbPt2O3", "space_group": "R-3m", "property": "effective masses", "method": {"name": "r²SCAN without spin–orbit coupling or phonons, as the bare bands' conductivity masses, averaged over each edge's carriers at 300 K", "program": "The DFT code and BoltzTraP2 26.3.1", "known_error": "In our tests against HSE06 with spin–orbit coupling, r²SCAN's mean masses were 8% off for the electrons of 12 semiconductors and 13% off for the holes of nine, which were mostly too light."}, "notes": ["A carrier's mass is the harmonic mean over directions.", "The distance to the next band is the least at one k-point, among the states within 0.1 eV of the edge.", "Spin–orbit coupling on its heavy atoms can change the masses markedly.", "Coordinates of k are in the reciprocal axes of the conventional cell.", "The remaining notes are on the crystal's structure and ground state.", "In our tests on compounds of Rh, Ir, Pd, Pt or Au with oxygen or a halogen, the gap in r²SCAN was typically 30 to 50% narrower than HSE06's, which may itself be too wide.", "With spin–orbit coupling a gap in r²SCAN is usually too narrow, so it needn't be nearer the real one than the gap without."], "structure": {"cell": {"a": 6.267, "c": 18.471}, "sites": [["Rb", "6c", 0, 0, 0.1776], ["Pt", "3a", 0, 0, 0], ["Pt", "9e", 0.5, 0, 0], ["O", "18h", 0.1661, 0.8339, 0.615]], "relaxed_in": "r²SCAN", "starting_structure": "a calculated one from the Alexandria database"}, "values": {"electron_mass_mₑ": 3.0, "electron_masses_by_direction_mₑ": {"in the ab plane": 2.5, "along c": 4.4}, "electron_density_of_states_mass_mₑ": 5.6, "effective_density_of_conduction_states_at_300_K_per_cm3": 3.4e+20, "conduction_bottom_at": "zone-boundary point k = (0, 0.5, 1)", "distance_to_the_next_conduction_band_eV": 0.13, "hole_mass_mₑ": 1.9, "hole_masses_by_direction_mₑ": {"in the ab plane": 1.3, "along c": 44}, "hole_density_of_states_mass_mₑ": 4.9, "effective_density_of_valence_states_at_300_K_per_cm3": 2.7e+20, "valence_top_at": "Γ", "distance_to_the_next_valence_band_eV": 0.0}, "ground_state": {"method": "r²SCAN", "program": "dft", "energy_above_hull_meV_per_atom": 30, "magnetic_order": "none"}, "notes_on_the_results": {"notes": ["Two bands meet at the valence top, to within 5 meV."]}, "run_times": {"this_property": ["r²SCAN single point with band energies (12 atoms, 4×4×4 k-mesh, bands at 40 k-points): 16 s on 4 vCPUs (Intel Xeon).", "r²SCAN single point with band energies, 5 runs (12 atoms, 4×4×4 k-mesh): from 10 s (bands at 96 k-points) to 16 s (bands at 320 k-points) on 16 vCPUs (Intel Xeon), summing to 63 s.", "BoltzTraP2, band interpolation and Boltzmann transport (12 atoms, 4 bands, 470 irreducible k-points): 20 s on 4 vCPUs (AMD EPYC).", "Together these used 19 vCPU-minutes."]}}